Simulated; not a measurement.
{"material": "amorphous Al₃O₃N", "defect": "interstitial Cu", "method": "These results are calculated by density functional theory, in the hybrid HSE06 unless a key names another functional. The film is modelled by 6 periodic cells, with no surface, which were chosen from 12 for a low energy and a wide gap. First the learned potential PET-MAD-S 1.6 quenched them from the melt at about 60 K/ps, with springs to keep hot anions from pairing. r²SCAN then aged each by keeping whichever of over 100 local disturbances lowered it, and r²SCAN+rVV10 relaxed it to zero stress. Plain r²SCAN then relaxed its atoms once more. Each site is a random hollow of a cell. The film only relaxes about the defect, and isn't melted or annealed with it, so an impurity that was there during growth may be bonded otherwise. The search can move the defect by a bond or more, and to another place at each charge. Our plane-wave PAW DFT code relaxed each charge at fixed volume and spin, first in r²SCAN (500 eV) from distorted starts and from the neighbouring charges' structures, and then in HSE06 (450 eV) from the best of those, and at some sites also from the bond that two holes make in the cell with nothing added, at the k-point (¼, ¼, ¼), with Γ too for the band edges. Spin–orbit coupling and zero-point motion are left out. Charged cells have Kumagai and Oba's correction, and vertical levels that of Gake et al., both in our own code, with the film's dielectric constants from perturbation theory in r²SCAN, at Γ in one to three of its cells. A carrier that is trapped away from the defect gets a point charge of its own, even in a neutral cell. Where such a neutral has one pair and no spin, the defect's point charge is shifted by the dipole of the ions' moves. With a distant carrier the correction is rough, and can be off by more than the error stated below.", "known_error": "In our tests, mostly on vacancies, H and main-group guests in oxides and nitrides, a site's thermodynamic level in HSE06 moved by 0.05 eV in VASP at the same structures (root mean square), by 0.2 in a cell four times as large, and by 0.2 with 60% more starts, which moved a mean of six sites by 0.1. Most hardly moved, and a few by 1 eV or more. Those starts moved HSE06's vertical levels by 0.4 eV, and formation energies in both HSE06 and r²SCAN by 0.2, apart from two sites in Si₃N₄. Where we compared them, HSE06's gaps of such cells lay from about 1.5 eV under measured ones (SiO₂ and AlN) to about 1 over (Nb₂O₅), so whether a level near an edge is in a real film's gap isn't settled.", "check_against_measurements": "We found no measured level of an identified defect in an amorphous nitride. In HSE06, eleven vertical levels in amorphous oxides were 0.9 eV from measured absorption, photoemission and detrapping energies (root mean square), which misses our bar of 0.6, though an absorption also has the attraction that these leave out. The error in a change was 1.2 eV, against 2.1 for predicting none. HSE06's thermodynamic levels in two silicate glasses failed against redox potentials in melts: under 80% of pairs were in order, and changes were worse than predicting none. A melt compensates each charge and these cells don't, and the errors follow the defect's charge, by about 1 eV for each unit.", "definitions": "A level is the Fermi level at which two relaxed charges are equal in energy, whatever barrier lies between them. A vertical level keeps the atoms of its first charge, and has no attraction between electron and hole. Each method's edges are its own highest filled and lowest empty levels of the same cell with nothing added. They can be tail states, and they and the film's own traps can lie on the miscoordinated atoms that a fast quench leaves. U is the level at which a charge gains an electron less that at which it loses one. It is given only at sites where every carrier is on or beside the defect, and the spin on the Cu changes in both steps with no bond between anions made or broken, so its mean needn't be the difference of the mean levels. A carrier counts as spread if under about half of it lies in a sphere of 15 atoms' volume. So small a cell can't hold a shallow, hydrogen-like state. A state with no unpaired electron is spin-restricted. Some vertical levels' final states were also tried with two unpaired electrons, of parallel or opposed spins, and the lowest that is on or beside the defect counts. Each method has its own state of each charge, which is the lowest that it found before any correction, except that one with a spread carrier has to be 0.7 eV lower to count, and one with a carrier trapped elsewhere 0.5 eV. Charges that weren't tried can be lower, as the film itself can trap further carriers. A bond is any contact within 0.45 Å of the covalent radii's sum that no third atom bridges at over 80°. But two cations, or two anions, that have two N or O neighbours in common count as bonded only if they share a filled orbital near the gap. Formation energies have the Fermi level at the method's own valence edge, and exchange atoms with fcc Cu. They leave out what the glass itself gained, where undoing the defect shows a gain. If the Cu held all the change, its formal valence would be the charge. An atom's spin or share is that in its Voronoi cell. Where a state lists contacts between the film's cations, two that have an N or O neighbour in common appear only if they share a filled orbital near the gap. A real bond can be missing from that list.", "charges_tried": ["+3", "+2", "+1", "0", "−1"], "site": "6 of 6", "place_angstrom": [7.68, 3.86, 6.64], "the_host_cells_atoms_by_number_of_bonds_in_r2scan": {"Al": {"4": 30, "5": 16, "6": 2}, "N": {"3": 3, "4": 13}, "O": {"3": 41, "4": 7}}, "structure_before_relaxing_made_from_the_r2scan_host": {"lattice_angstrom": [[10.571, -0.073, -0.04], [-0.075, 10.86, 0.079], [-0.041, 0.079, 10.579]], "positions_angstrom": {"Al1": [8.94, 5.71, 9.36], "Al2": [2.01, 1.91, 4.9], "Al3": [0.2, 10.23, 4.51], "Al4": [6.07, 4.54, 8.64], "Al5": [5.34, 1.67, 9.8], "Al6": [-0.13, 4.74, 6.77], "Al7": [8.74, 5.24, 4.25], "Al8": [7.99, 3.13, 10.71], "Al9": [10.03, 6.71, 1.65], "Al10": [9.63, 2.26, 4.95], "Al11": [1.57, 8.31, 3.0], "Al12": [0.08, 1.65, 10.36], "Al13": [0.91, 4.6, 4.06], "Al14": [5.03, 9.9, 1.09], "Al15": [8.02, 10.0, 6.24], "Al16": [2.28, 0.01, 1.42], "Al17": [7.71, 8.81, 0.85], "Al18": [6.19, 1.69, 6.81], "Al19": [2.73, 2.69, -0.15], "Al20": [0.58, 1.85, 7.75], "Al21": [6.01, 4.5, 5.49], "Al22": [3.66, 4.23, 3.68], "Al23": [4.29, 7.11, 2.81], "Al24": [0.39, 4.37, 10.06], "Al25": [3.97, 7.96, 8.19], "Al26": [6.89, 2.9, 3.47], "Al27": [0.96, 7.15, 8.51], "Al28": [0.68, 9.63, 7.32], "Al29": [5.46, 6.88, 0.22], "Al30": [6.91, 6.31, 2.73], "Al31": [8.07, 0.53, 8.9], "Al32": [3.58, 2.64, 7.57], "Al33": [5.37, 4.1, 1.15], "Al34": [3.34, 5.34, 9.46], "Al35": [7.77, 6.62, 6.83], "Al36": [6.03, 8.68, 5.1], "Al37": [4.52, 1.37, 3.05], "Al38": [3.59, 10.78, 6.03], "Al39": [0.26, 7.02, 5.55], "Al40": [7.05, 8.45, 8.53], "Al41": [7.52, 11.0, 3.33], "Al42": [3.05, -0.09, 9.0], "Al43": [10.13, 9.89, 1.95], "Al44": [3.09, 5.43, 6.42], "Al45": [9.74, 9.33, 10.04], "Al46": [2.92, 8.38, 5.62], "Al47": [2.58, 8.2, 10.83], "Al48": [1.9, 5.64, 1.59], "N49": [0.14, 8.69, 8.81], "N50": [0.01, 5.43, 8.49], "N51": [9.47, 8.42, 1.13], "N52": [4.31, 8.11, 1.16], "N53": [7.45, 0.49, 7.2], "N54": [2.71, 7.12, 9.28], "N55": [7.9, 9.62, 9.66], "N56": [7.01, 4.77, 4.01], "N57": [1.32, 5.42, 5.65], "N58": [7.09, 8.33, 6.63], "N59": [5.13, 5.26, 10.09], "N60": [9.25, 6.0, 5.9], "N61": [1.43, 7.4, 1.42], "N62": [3.48, 4.44, 7.88], "N63": [2.2, 4.49, 0.18], "N64": [1.21, 10.09, 2.79], "O65": [1.08, 2.79, 9.23], "O66": [9.74, 1.16, 8.77], "O67": [9.87, 5.59, 0.27], "O68": [1.92, 9.99, 5.71], "O69": [6.73, 9.95, 1.81], "O70": [4.72, 3.17, 2.85], "O71": [8.3, 1.82, 3.95], "O72": [3.13, 5.62, 2.83], "O73": [9.85, 9.91, 6.1], "O74": [6.52, 5.28, 7.01], "O75": [3.47, 1.07, 4.45], "O76": [7.2, 1.65, 10.07], "O77": [4.47, 1.2, 6.82], "O78": [6.24, 2.77, 5.45], "O79": [7.74, 4.36, 9.42], "O80": [10.08, 2.88, 6.63], "O81": [7.02, 7.21, 0.99], "O82": [1.45, 0.26, 8.03], "O83": [3.75, 7.12, 6.61], "O84": [4.87, 10.8, 10.08], "O85": [4.46, 9.4, 5.41], "O86": [5.84, 7.48, 3.78], "O87": [4.27, 4.78, 5.21], "O88": [4.53, 2.68, 0.38], "O89": [7.04, 3.47, 1.54], "O90": [7.08, 10.03, 4.72], "O91": [3.51, 9.62, 7.82], "O92": [3.01, 7.87, 3.92], "O93": [5.48, 7.89, 9.13], "O94": [0.49, 5.39, 2.6], "O95": [2.13, 3.34, 3.87], "O96": [10.22, -0.06, 0.38], "O97": [9.8, 2.95, 0.26], "O98": [0.29, 8.17, 4.24], "O99": [2.08, 2.31, 6.61], "O100": [2.36, 9.97, 10.57], "O101": [8.01, 6.91, 8.58], "O102": [8.71, 6.39, 2.9], "O103": [9.22, 10.39, 3.33], "O104": [3.4, 1.7, 9.1], "O105": [0.41, 1.23, 4.7], "O106": [5.68, 2.77, 8.27], "O107": [5.38, 5.71, 2.01], "O108": [9.87, 3.87, 4.27], "O109": [1.27, 7.86, 6.74], "O110": [6.21, 1.24, 3.05], "O111": [3.98, 0.13, 1.93], "O112": [1.74, 1.57, 0.8], "Cu113": [7.68, 3.86, 6.64]}}, "gap_in_hse06_ev": 3.96, "gap_in_r2scan_ev": 3.12, "levels": [{"charges": "+3/+2", "above_valence_edge_in_hse06_ev": 0.07, "below_conduction_edge_in_hse06_ev": 3.9, "notes_on_hse06": ["Here a carrier lies mainly on the film's atoms beyond the defect's first neighbours at charge +3, in a trap that the film has anyway or that the defect made."]}, {"charges": "+2/+1", "above_valence_edge_in_hse06_ev": 0.13, "below_conduction_edge_in_hse06_ev": 3.84, "above_valence_edge_in_r2scan_ev": -0.57}, {"charges": "+1/0", "above_valence_edge_in_hse06_ev": 2.78, "below_conduction_edge_in_hse06_ev": 1.18, "above_valence_edge_in_r2scan_ev": 2.14}, {"charges": "0/−1", "above_valence_edge_in_hse06_ev": 3.23, "below_conduction_edge_in_hse06_ev": 0.74, "above_valence_edge_in_r2scan_ev": 2.6}], "vertical_levels": [{"from_charge": "+2", "to_charge": "+1", "above_valence_edge_in_hse06_ev": 2.09, "below_conduction_edge_in_hse06_ev": 1.87}, {"from_charge": "+1", "to_charge": "0", "above_valence_edge_in_hse06_ev": 4.25, "below_conduction_edge_in_hse06_ev": -0.28, "notes_on_hse06": ["Here it lies within the conduction band."]}, {"from_charge": "0", "to_charge": "+1", "above_valence_edge_in_hse06_ev": 1.34, "below_conduction_edge_in_hse06_ev": 2.62}, {"from_charge": "0", "to_charge": "−1", "above_valence_edge_in_hse06_ev": 4.4, "below_conduction_edge_in_hse06_ev": -0.43, "notes_on_hse06": ["Here it lies within the conduction band."]}, {"from_charge": "−1", "to_charge": "0", "above_valence_edge_in_hse06_ev": 1.93, "below_conduction_edge_in_hse06_ev": 2.04}], "u_by_charge_in_hse06_ev": {"+1": 2.65, "0": 0.45}, "states_in_hse06": [{"charge": "+3", "unpaired_electrons": 0, "carriers": "some trapped elsewhere in the film", "lowest_of_the_charges_tried_at_fermi_levels": "below 0.07 eV", "correction_included_in_hse06_ev": 2.27, "bonds_of_the_added_Cu": "O at 1.83, N at 1.88, O at 2.21, Al at 2.48 Å", "new_bonds_between_anions": ["N51–N61 at 1.56 Å"], "trapped_pairs": [{"what": "two holes, in a new bond", "mainly_on": [{"atom": "N51", "from_the_added_atom_angstrom": 6.8, "bonds": "N at 1.56, Al at 1.85, Al at 1.90, Al at 2.03 Å"}, {"atom": "N61", "from_the_added_atom_angstrom": 7.7, "bonds": "N at 1.56, Al at 1.85, Al at 1.90, Al at 1.97 Å"}]}], "other_minima": [{"uncorrected_energy_over_this_in_hse06_ev": 0.13, "unpaired_electrons": 2}, {"uncorrected_energy_over_this_in_hse06_ev": 0.44, "unpaired_electrons": 2}], "unpaired_electrons_tried_in_either_method": [0, 2], "starts": {"HSE06": 4, "r²SCAN": 27}, "largest_force_ev_per_angstrom": 0.013, "relaxed_positions_of_atoms_that_moved_over_0.15_angstrom": {"Al3": [0.56, 10.22, 4.7], "Al9": [9.74, 6.4, 1.72], "Al10": [9.63, 2.18, 4.67], "Al14": [4.66, 9.94, 0.98], "Al16": [2.1, 0.07, 1.39], "Al17": [7.46, 9.12, 1.05], "Al20": [0.78, 1.85, 7.74], "Al22": [3.62, 4.36, 3.6], "Al26": [6.96, 2.89, 3.33], "Al31": [8.08, 0.42, 9.07], "Al37": [4.41, 1.51, 2.91], "Al38": [3.67, 10.9, 5.8], "Al41": [7.27, 10.95, 3.14], "Al43": [10.18, 9.74, 1.96], "Al45": [9.89, 9.17, 10.08], "Al46": [3.03, 8.42, 5.73], "N51": [10.4, 8.03, 1.17], "N55": [8.02, 9.53, 9.87], "N61": [1.32, 7.64, 1.33], "N62": [3.63, 4.46, 7.88], "O67": [9.73, 5.42, 0.29], "O69": [6.21, 10.07, 1.79], "O70": [4.61, 3.29, 2.72], "O71": [8.38, 1.68, 3.58], "O72": [3.06, 5.77, 2.76], "O75": [3.45, 1.2, 4.38], "O81": [7.09, 7.39, 1.14], "O90": [7.25, 10.02, 4.67], "O91": [3.45, 9.48, 7.85], "O96": [10.48, -0.25, 0.36], "O102": [8.62, 6.42, 3.04], "O103": [8.53, 9.91, 2.3], "O110": [6.09, 1.32, 3.14], "O111": [3.79, 0.25, 1.87], "Cu113": [8.76, 1.83, 6.96]}}, {"charge": "+2", "unpaired_electrons": 1, "carriers": "on or beside the defect", "lowest_of_the_charges_tried_at_fermi_levels": "above 0.07 eV and below 0.13 eV", "formation_energy_in_r2scan_ev": 0.83, "correction_included_in_hse06_ev": 1.16, "bonds_of_the_added_Cu": "O at 1.85, N at 1.95, O at 2.08, O at 2.15 Å", "atoms_with_most_spin": [{"atom": "Cu113", "spin": 0.67}, {"atom": "N53", "spin": 0.1, "from_the_added_atom_angstrom": 1.9, "bonds": "Al at 1.81, Al at 1.88, Al at 1.90, Cu at 1.95 Å"}], "other_minima": [{"uncorrected_energy_over_this_in_hse06_ev": 0.21, "unpaired_electrons": 1}, {"uncorrected_energy_over_this_in_hse06_ev": 2.04, "unpaired_electrons": 1, "carriers": "some trapped elsewhere in the film"}], "unpaired_electrons_tried_in_either_method": [1], "starts": {"HSE06": 3, "r²SCAN": 21}, "largest_force_ev_per_angstrom": 0.014, "relaxed_positions_of_atoms_that_moved_over_0.15_angstrom": {"Al3": [0.42, 10.18, 4.58], "Al7": [8.78, 5.01, 4.17], "Al10": [9.75, 1.82, 3.68], "Al18": [6.18, 1.64, 6.97], "Al20": [0.75, 1.91, 7.75], "Al21": [6.2, 4.35, 5.53], "Al26": [6.8, 2.96, 3.0], "Al31": [8.03, 0.4, 9.06], "Al33": [5.26, 4.2, 1.0], "Al41": [7.43, 11.03, 3.18], "N56": [7.02, 4.6, 3.93], "N60": [9.28, 5.88, 5.81], "O71": [8.27, 1.93, 2.84], "O78": [6.96, 2.81, 5.99], "O80": [10.22, 2.98, 6.84], "O87": [4.39, 4.55, 5.28], "O89": [6.9, 3.56, 1.29], "O90": [7.23, 10.0, 4.63], "O103": [9.32, 10.76, 3.34], "O105": [0.53, 1.21, 4.59], "O108": [9.92, 3.57, 4.12], "O110": [6.14, 1.26, 3.45], "Cu113": [8.66, 2.01, 7.05]}}, {"charge": "+1", "unpaired_electrons": 0, "carriers": "on or beside the defect", "lowest_of_the_charges_tried_at_fermi_levels": "above 0.13 eV and below 2.78 eV", "formation_energy_in_r2scan_ev": 0.25, "correction_included_in_hse06_ev": 0.42, "bonds_of_the_added_Cu": "O at 1.84, N at 1.87, O at 2.19, Al at 2.46 Å", "unpaired_electrons_tried_in_either_method": [0, 2], "starts": {"HSE06": 1, "r²SCAN": 17}, "largest_force_ev_per_angstrom": 0.012, "relaxed_positions_of_atoms_that_moved_over_0.15_angstrom": {"Al10": [9.67, 2.24, 4.72], "O71": [8.34, 1.86, 3.7], "Cu113": [8.71, 1.89, 6.96]}}, {"charge": "0", "unpaired_electrons": 1, "carriers": "on or beside the defect", "lowest_of_the_charges_tried_at_fermi_levels": "above 2.78 eV and below 3.23 eV", "formation_energy_in_r2scan_ev": 2.4, "bonds_of_the_added_Cu": "O at 1.92, N at 1.98, Al at 2.38 Å", "atoms_with_most_spin": [{"atom": "Cu113", "spin": 0.34}, {"atom": "Al10", "spin": 0.28, "from_the_added_atom_angstrom": 2.4, "bonds": "O at 1.74, O at 1.78, O at 1.80, Cu at 2.38 Å"}], "unpaired_electrons_tried_in_either_method": [1], "starts": {"HSE06": 1, "r²SCAN": 14}, "largest_force_ev_per_angstrom": 0.033, "relaxed_positions_of_atoms_that_moved_over_0.15_angstrom": {"Al10": [9.52, 2.0, 4.34], "Al26": [6.89, 2.92, 3.1], "O71": [8.4, 1.89, 3.01], "O80": [10.18, 3.01, 6.93], "O89": [6.95, 3.54, 1.36], "O105": [0.5, 1.2, 4.52], "Cu113": [8.71, 1.82, 6.57]}}, {"charge": "−1", "unpaired_electrons": 0, "carriers": "on or beside the defect", "lowest_of_the_charges_tried_at_fermi_levels": "above 3.23 eV", "formation_energy_in_r2scan_ev": 5.0, "correction_included_in_hse06_ev": 0.02, "bonds_of_the_added_Cu": "N at 2.09, O at 2.12, Al at 2.25, Al at 2.45 Å", "unpaired_electrons_tried_in_either_method": [0], "starts": {"HSE06": 1, "r²SCAN": 19}, "largest_force_ev_per_angstrom": 0.029, "relaxed_positions_of_atoms_that_moved_over_0.15_angstrom": {"Al10": [9.51, 1.93, 4.28], "Al15": [8.07, 10.17, 6.11], "Al18": [6.08, 1.64, 6.96], "Al26": [7.0, 2.93, 3.05], "N53": [7.32, 0.39, 7.35], "N56": [7.03, 4.63, 3.94], "O71": [8.48, 1.88, 2.83], "O78": [6.16, 2.74, 5.67], "O80": [10.07, 3.04, 7.03], "O89": [6.95, 3.59, 1.35], "O105": [0.54, 1.19, 4.42], "O110": [6.21, 1.3, 3.19], "Cu113": [8.58, 1.7, 6.32]}}]}